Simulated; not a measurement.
{"formula": "Ga4As3P", "space_group": "P-43m", "property": "band gap's change with temperature", "method": {"name": "the non-adiabatic theory of Allen, Heine and Cardona, with r²SCAN's electrons and harmonic phonons from displaced atoms in a supercell, and a learned potential's thermal expansion", "program": "VASP 6.6.1, with our DFT code for the Born charges, the electronic permittivity and the expansion's effect on the gap; UPET 0.3.1 for the learned potentials; phonopy 4.13.0 to test the phonons; and our own scripts for the force constants, the longest polar waves, Fröhlich's estimate and the expansion", "known_error": "In our tests on tetrahedral group IV, III–V and II–VI semiconductors, 12 slopes near 300 K were typically 12% off measurement, mostly too gentle, and 15 zero-point shifts 40% off (most against the values in Miglio et al., arXiv:2011.12765), mostly too large in size, but other crystals may err far more: in LiH the method missed nearly all of the gap's measured fall from 0 to 300 K."}, "notes": ["Each shift, and each change of the cell, is from the static crystal, whose atoms are at rest. A band edge's shift is positive upward in energy. The edges' wave vectors are the ground state's, and a real or warm crystal may order its valleys otherwise. Excitons, spin–orbit coupling and the phonons' anharmonicity are left out.", "The thermal expansion is by the quasi-harmonic approximation to first order, in the learned potential PET-OMAD, on a structure that the potential relaxed and DFT didn't. Its strains are put on the cell that is given, and DFT gives their effect on the gap.", "Such potentials' expansions are typically 10 to 20% off measurement, and sometimes far more.", "The phonons were calculated in one supercell, of 64 atoms and with one wave vector for its electrons, and interpolated to a mesh of 16×16×16, with a correction for longer polar waves.", "Fröhlich's binding, αħω, is what the field of the polar phonons alone would give a carrier at its band edge, and is only for comparison. Its mass is the square of the mean of √m over directions and over the edge's bands, a polar phonon's energy from the edge.", "The gap at 300 K is the ground state's gap plus the shift, so it has that gap's error.", "The remaining notes are on the crystal's structure and ground state.", "The gap in r²SCAN is typically 20 to 30% too narrow, by our tests."], "values": {"slope_at_300_K_meV_per_K": -0.4, "zero_point_shift_meV": -74, "shift_at_300_K_meV": -151, "change_from_0_to_300_K_meV": -77, "band_gap_at_300_K_in_r²SCAN_eV": 1.13, "by_vibrations_at_a_fixed_lattice": {"slope_at_300_K_meV_per_K": -0.27, "zero_point_shift_meV": -41, "shift_at_300_K_meV": -99}, "by_thermal_expansion": {"slope_at_300_K_meV_per_K": -0.13, "zero_point_shift_meV": -33, "shift_at_300_K_meV": -52}, "valence_edge_at_a_fixed_lattice": {"at": "Γ", "slope_at_300_K_meV_per_K": 0.13, "zero_point_shift_meV": 23, "shift_at_300_K_meV": 49}, "conduction_edge_at_a_fixed_lattice": {"at": "Γ", "slope_at_300_K_meV_per_K": -0.14, "zero_point_shift_meV": -18, "shift_at_300_K_meV": -50}, "frohlich_coupling": {"hole": 0.16, "electron": 0.07}, "frohlich_binding_meV": {"hole": 6, "electron": 3}, "frohlich_mass_m_e": {"hole": 0.39, "electron": 0.072}, "mean_electronic_permittivity": 10.9, "mean_static_permittivity": 12.9, "mean_polar_phonon_meV": 39, "mean_phonon_meV": 25, "rms_displacement_along_one_axis_pm": {"P": {"0 K": 4.7, "300 K": 8.1}, "Ga": {"0 K": 4.2, "300 K": 8.8}, "As": {"0 K": 3.9, "300 K": 8.2}}, "volume_change_in_a_learned_potential_percent": {"0 K": 0.41, "300 K": 0.65}}, "measured": ["Measured on Ga4As3P (alloy, F-43m): band gap 1.72 eV (film, photoluminescence).", "Measured on GaP0.25As0.75 (alloy): electronic permittivity 10.087 (single crystal, 87 K, infrared optical measurement).", "Measured on GaP0.25As0.75 (alloy, F-43m): electronic permittivity 10.291 (single crystal, 300 K, infrared optical measurement)."], "structure": {"cell": {"a": 5.611}, "sites": [["Ga", "4e", 0.2457, 0.2457, 0.2457], ["As", "3c", 0, 0.5, 0.5], ["P", "1a", 0, 0, 0]], "relaxed_in": "r²SCAN", "starting_structure": "an ordered model of a disordered alloy, made by putting other elements into a structure from the Materials Project or the Crystallography Open Database and relaxing it with the learned potential PET-OMat"}, "ground_state": {"method": "r²SCAN", "program": "our DFT code", "energy_above_hull_meV_per_atom": 5, "band_gap_eV": 1.28, "magnetic_order": "none"}, "repeats": [{"of": "the gap with temperature", "report": ["The gap with temperature isn't repeated, since only one program here has this theory in r²SCAN."]}], "notes_on_the_results": {"notes": ["A second learned potential, PET-MAD, gives its own expansion, likewise of a structure that it relaxed, which moves the gap by −35 meV at 0 K and −63 meV at 300 K, with a slope of −0.166 meV/K.", "Halving that mesh moves the shifts at 0 and 300 K by 4 and 3 meV, and the slope by 0.01 meV/K.", "In VASP's runs for the vibrations, the gap between the wave vectors of the ground state's edges is 1.26 eV before any shift."]}, "run_times": {"this_property": ["Our DFT code, r²SCAN single point, 8 runs (8 atoms): from 7 s (128 k-points) to 9 s (256 k-points) on 4 vCPUs (AMD EPYC), summing to 64 s.", "Our DFT code, r²SCAN DFPT permittivity and Born charges with their ground state (8 atoms, 128 k-points, 432-point k-mesh for the density and further k-points of its own for the field's response): 2.8 min on 4 vCPUs (AMD EPYC).", "The learned potential PET-OMAD, relaxation, and quasi-harmonic phonons in supercells (8-atom unit cell): 43 s on 4 vCPUs (Intel Xeon).", "Our DFT code, r²SCAN single point with band energies, 8 runs (8 atoms, 54 k-points): from 6 s (bands at 2 k-points) to 11 s (bands at 26 k-points) on 4 vCPUs (AMD EPYC), summing to 74 s.", "The learned potential PET-MAD, relaxation, and quasi-harmonic phonons in supercells (8-atom unit cell): 61 s on 4 vCPUs (Intel Xeon)."]}}